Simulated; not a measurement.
{"material": "amorphous Ga₀.₆Mg₀.₄O₁.₁₁N₀.₁₂ on GaN", "family": "amorphous insulators on GaN and silicon carbide", "design": {"channel": "GaN", "host": "Ga", "guest": "Mg", "share": 0.4, "nitrogen": 0.1}, "what": "one periodic stack of amorphous Ga₀.₆Mg₀.₄O₁.₁₁N₀.₁₂ and GaN(0001), with two interfaces", "formula": "Ga156Mg24H18N128O75", "method": "Quenched from the melt with the learned potential PET-MAD, and partly relaxed in r²SCAN with the channel's inner planes held. The barriers use this stack's line-up, HSE06 edges for the channel, and dielectric-dependent PBE0 edges for the vibrating glass. The channel is two mirrored halves, whose backs are capped with hydrogen and face each other across a gap.", "check_against_measurements": {"summary": "Barriers for holes were compared with 18 photoemission values from three groups, mostly of simple oxides on GaN. A change of insulator within one group's values was 0.63 eV off, against 1.03 eV for predicting no change, but among the metal oxides alone it was hardly better than predicting no change. Barriers for electrons failed the same check (1.6 eV off, no better than no change), and oxynitrides, the interface's own dipole and the other properties are unchecked.", "properties": {"barrier for holes": {"bar": "missed, with an error in a change of 0.63 eV, where 0.5 was allowed and predicting no change gives 1.03", "least_change_taken_as_resolved": "0.65 eV"}}, "failed": {"barrier for electrons": "an error in a change of 1.63 eV, against a bar of 0.50 and 1.60 for predicting no change"}}, "known_limit": "Against 12 measured cases on GaN and SiC, ten of this method's conduction edges were within about 0.8 eV, as often high as low. MgO's was about 3 eV too low, and that of an oxide of Al and Ti 1.5 eV too high. So a change in the barrier for electrons between insulators was no better than predicting none.", "caveats": ["By our own rule, a cell is partly crystallised if its cations' strongest Bragg peak is over half a perfect crystal's. Glassy ones have 0.15 to 0.4 of it, and some lie between.", "The hybrid's gaps of these glasses can miss those of real films by about 2 eV either way. Silica's is 9.9 eV against a measured 8.9 (Afanas'ev and Stesmans, 2000), and MgO's barriers on GaN are 2.3 eV for holes and 0.1 for electrons, against a measured 1.2 and 2.8 (Supardan and colleagues, 2019)."], "against_photoemission": "This very pair wasn't compared. In the check's Ga₂O₃ on GaN, the insulator's conduction edge over the channel's valence edge is 0.38 eV below one group's measured value, and the barrier for holes is within 0.1 eV of one group's measured value. Nitrogen moves the valence edge, and this design may miss by another amount.", "quench_ps": 13.8, "partly_crystallised": false, "strongest_bragg_peak_of_the_cations": 0.235, "barriers_ev": {"electrons": 0.524, "holes": 0.791}, "r2scan_gap_at_one_k_point_ev": 1.198, "largest_force_left_ev_angstrom": 0.058, "structure_from_learned_potential": {"lattice_angstrom": [[9.567, 5.524, 0.0], [-9.567, 5.524, 0.0], [0.0, 0.0, 47.4]], "sites_fractional": [["Ga", 0.0055, 0.5014, 0.5948], ["Ga", 0.1739, 0.8306, 0.5945], ["Ga", 0.0064, 0.0014, 0.5894], ["Ga", 0.1705, 0.3344, 0.5899], ["Ga", 0.3404, 0.6639, 0.5927], ["Ga", 0.3354, 0.163, 0.5926], ["Ga", 0.5011, 0.4965, 0.5915], ["Ga", 0.668, 0.8317, 0.5906], ["Ga", 0.501, 0.999, 0.5913], ["Ga", 0.6705, 0.331, 0.5941], ["Ga", 0.837, 0.6668, 0.5914], ["Ga", 0.837, 0.1659, 0.5884], ["N", 0.1722, 0.6649, 0.5795], ["N", 0.3344, 0.9969, 0.5783], ["N", 0.1707, 0.1676, 0.5772], ["N", 0.3364, 0.4985, 0.5773], ["N", 0.5029, 0.8335, 0.5785], ["N", 0.5054, 0.3312, 0.579], ["N", 0.6685, 0.6642, 0.5781], ["N", 0.8353, 0.9969, 0.5771], ["N", 0.6686, 0.166, 0.5782], ["N", 0.8365, 0.4986, 0.5798], ["N", 0.0073, 0.8328, 0.5791], ["N", 0.0036, 0.3362, 0.5783], ["Ga", 0.1673, 0.6665, 0.5382], ["Ga", 0.3327, 0.9993, 0.5375], ["Ga", 0.1678, 0.1671, 0.5366], ["Ga", 0.3339, 0.5003, 0.5367], ["Ga", 0.4998, 0.8332, 0.5372], ["Ga", 0.5009, 0.3328, 0.5378], ["Ga", 0.6667, 0.6658, 0.5371], ["Ga", 0.8332, 0.9991, 0.5363], ["Ga", 0.666, 0.167, 0.537], ["Ga", 0.8337, 0.4991, 0.5381], ["Ga", 0.0018, 0.8328, 0.5375], ["Ga", 0.0012, 0.3352, 0.537], ["N", 0.0, 0.5, 0.5236], ["N", 0.1667, 0.8333, 0.5236], ["N", 0.0, 0.0, 0.5236], ["N", 0.1667, 0.3333, 0.5236], ["N", 0.3333, 0.6667, 0.5236], ["N", 0.3333, 0.1667, 0.5236], ["N", 0.5, 0.5, 0.5236], ["N", 0.6667, 0.8333, 0.5236], ["N", 0.5, 0.0, 0.5236], ["N", 0.6667, 0.3333, 0.5236], ["N", 0.8333, 0.6667, 0.5236], ["N", 0.8333, 0.1667, 0.5236], ["Ga", 0.0, 0.5, 0.4824], ["Ga", 0.1667, 0.8333, 0.4824], ["Ga", 0.0, 0.0, 0.4824], ["Ga", 0.1667, 0.3333, 0.4824], ["Ga", 0.3333, 0.6667, 0.4824], ["Ga", 0.3333, 0.1667, 0.4824], ["Ga", 0.5, 0.5, 0.4824], ["Ga", 0.6667, 0.8333, 0.4824], ["Ga", 0.5, 0.0, 0.4824], ["Ga", 0.6667, 0.3333, 0.4824], ["Ga", 0.8333, 0.6667, 0.4824], ["Ga", 0.8333, 0.1667, 0.4824], ["N", 0.1667, 0.6667, 0.4688], ["N", 0.3333, 1.0, 0.4688], ["N", 0.1667, 0.1667, 0.4688], ["N", 0.3333, 0.5, 0.4688], ["N", 0.5, 0.8333, 0.4688], ["N", 0.5, 0.3333, 0.4688], ["N", 0.6667, 0.6667, 0.4688], ["N", 0.8333, 1.0, 0.4688], ["N", 0.6667, 0.1667, 0.4688], ["N", 0.8333, 0.5, 0.4688], ["N", 0.0, 0.8333, 0.4688], ["N", 1.0, 0.3333, 0.4688], ["Ga", 0.1667, 0.6667, 0.4276], ["Ga", 0.3333, 1.0, 0.4276], ["Ga", 0.1667, 0.1667, 0.4276], ["Ga", 0.3333, 0.5, 0.4276], ["Ga", 0.5, 0.8333, 0.4276], ["Ga", 0.5, 0.3333, 0.4276], ["Ga", 0.6667, 0.6667, 0.4276], ["Ga", 0.8333, 1.0, 0.4276], ["Ga", 0.6667, 0.1667, 0.4276], ["Ga", 0.8333, 0.5, 0.4276], ["Ga", 0.0, 0.8333, 0.4276], ["Ga", 1.0, 0.3333, 0.4276], ["N", 0.0, 0.5, 0.4141], ["N", 0.1667, 0.8333, 0.4141], ["N", 0.0, 0.0, 0.4141], ["N", 0.1667, 0.3333, 0.4141], ["N", 0.3333, 0.6667, 0.4141], ["N", 0.3333, 0.1667, 0.4141], ["N", 0.5, 0.5, 0.4141], ["N", 0.6667, 0.8333, 0.4141], ["N", 0.5, 0.0, 0.4141], ["N", 0.6667, 0.3333, 0.4141], ["N", 0.8333, 0.6667, 0.4141], ["N", 0.8333, 0.1667, 0.4141], ["Ga", 0.0, 0.5, 0.3728], ["Ga", 0.1667, 0.8333, 0.3728], ["Ga", 0.0, 0.0, 0.3728], ["Ga", 0.1667, 0.3333, 0.3728], ["Ga", 0.3333, 0.6667, 0.3728], ["Ga", 0.3333, 0.1667, 0.3728], ["Ga", 0.5, 0.5, 0.3728], ["Ga", 0.6667, 0.8333, 0.3728], ["Ga", 0.5, 0.0, 0.3728], ["Ga", 0.6667, 0.3333, 0.3728], ["Ga", 0.8333, 0.6667, 0.3728], ["Ga", 0.8333, 0.1667, 0.3728], ["N", 0.1667, 0.6667, 0.3593], ["N", 0.3333, 1.0, 0.3593], ["N", 0.1667, 0.1667, 0.3593], ["N", 0.3333, 0.5, 0.3593], ["N", 0.5, 0.8333, 0.3593], ["N", 0.5, 0.3333, 0.3593], ["N", 0.6667, 0.6667, 0.3593], ["N", 0.8333, 1.0, 0.3593], ["N", 0.6667, 0.1667, 0.3593], ["N", 0.8333, 0.5, 0.3593], ["N", 0.0, 0.8333, 0.3593], ["N", 1.0, 0.3333, 0.3593], ["H", 0.3333, 1.0, 0.3377], ["H", 0.1667, 0.1667, 0.3377], ["H", 0.3333, 0.5, 0.3377], ["H", 0.5, 0.8333, 0.3377], ["H", 0.6667, 0.6667, 0.3377], ["H", 0.6667, 0.1667, 0.3377], ["H", 0.8333, 0.5, 0.3377], ["H", 0.0, 0.8333, 0.3377], ["H", 1.0, 0.3333, 0.3377], ["Ga", 0.9995, 0.4985, 0.0082], ["Ga", 0.1671, 0.8373, 0.0019], ["Ga", 0.9976, 0.9972, 0.9988], ["Ga", 0.1693, 0.3341, 0.9988], ["Ga", 0.337, 0.6668, 0.0009], ["Ga", 0.3302, 0.1635, 0.9984], ["Ga", 0.4984, 0.4987, 0.0009], ["Ga", 0.6665, 0.834, 0.9999], ["Ga", 0.5013, 0.0004, 0.0014], ["Ga", 0.6617, 0.3298, 0.0004], ["Ga", 0.8337, 0.6672, 0.0026], ["Ga", 0.8311, 0.1656, 0.9964], ["N", 0.1679, 0.6659, 0.014], ["N", 0.3357, 0.002, 0.0144], ["N", 0.1621, 0.1655, 0.0129], ["N", 0.3316, 0.4982, 0.0139], ["N", 0.5008, 0.8325, 0.0146], ["N", 0.4968, 0.3314, 0.0135], ["N", 0.6653, 0.6664, 0.0141], ["N", 0.833, 0.0028, 0.0124], ["N", 0.6704, 0.1681, 0.0132], ["N", 0.8315, 0.4975, 0.0144], ["N", 0.999, 0.8344, 0.0149], ["N", 0.9982, 0.3297, 0.0123], ["Ga", 0.169, 0.6687, 0.0559], ["Ga", 0.3344, 0.0015, 0.055], ["Ga", 0.1662, 0.166, 0.054], ["Ga", 0.333, 0.4994, 0.0549], ["Ga", 0.5008, 0.8336, 0.0552], ["Ga", 0.4987, 0.3325, 0.0546], ["Ga", 0.6658, 0.667, 0.055], ["Ga", 0.8336, 0.0005, 0.054], ["Ga", 0.6679, 0.1668, 0.0545], ["Ga", 0.8311, 0.4995, 0.0561], ["Ga", 0.0001, 0.8346, 0.0554], ["Ga", 0.9996, 0.3296, 0.055], ["N", 0.0, 0.5, 0.0683], ["N", 0.1667, 0.8333, 0.0683], ["N", 0.0, 0.0, 0.0683], ["N", 0.1667, 0.3333, 0.0683], ["N", 0.3333, 0.6667, 0.0683], ["N", 0.3333, 0.1667, 0.0683], ["N", 0.5, 0.5, 0.0683], ["N", 0.6667, 0.8333, 0.0683], ["N", 0.5, 0.0, 0.0683], ["N", 0.6667, 0.3333, 0.0683], ["N", 0.8333, 0.6667, 0.0683], ["N", 0.8333, 0.1667, 0.0683], ["Ga", 0.0, 0.5, 0.1096], ["Ga", 0.1667, 0.8333, 0.1096], ["Ga", 0.0, 0.0, 0.1096], ["Ga", 0.1667, 0.3333, 0.1096], ["Ga", 0.3333, 0.6667, 0.1096], ["Ga", 0.3333, 0.1667, 0.1096], ["Ga", 0.5, 0.5, 0.1096], ["Ga", 0.6667, 0.8333, 0.1096], ["Ga", 0.5, 0.0, 0.1096], ["Ga", 0.6667, 0.3333, 0.1096], ["Ga", 0.8333, 0.6667, 0.1096], ["Ga", 0.8333, 0.1667, 0.1096], ["N", 0.1667, 0.6667, 0.1231], ["N", 0.3333, 1.0, 0.1231], ["N", 0.1667, 0.1667, 0.1231], ["N", 0.3333, 0.5, 0.1231], ["N", 0.5, 0.8333, 0.1231], ["N", 0.5, 0.3333, 0.1231], ["N", 0.6667, 0.6667, 0.1231], ["N", 0.8333, 1.0, 0.1231], ["N", 0.6667, 0.1667, 0.1231], ["N", 0.8333, 0.5, 0.1231], ["N", 0.0, 0.8333, 0.1231], ["N", 1.0, 0.3333, 0.1231], ["Ga", 0.1667, 0.6667, 0.1644], ["Ga", 0.3333, 1.0, 0.1644], ["Ga", 0.1667, 0.1667, 0.1644], ["Ga", 0.3333, 0.5, 0.1644], ["Ga", 0.5, 0.8333, 0.1644], ["Ga", 0.5, 0.3333, 0.1644], ["Ga", 0.6667, 0.6667, 0.1644], ["Ga", 0.8333, 1.0, 0.1644], ["Ga", 0.6667, 0.1667, 0.1644], ["Ga", 0.8333, 0.5, 0.1644], ["Ga", 0.0, 0.8333, 0.1644], ["Ga", 1.0, 0.3333, 0.1644], ["N", 0.0, 0.5, 0.1779], ["N", 0.1667, 0.8333, 0.1779], ["N", 0.0, 0.0, 0.1779], ["N", 0.1667, 0.3333, 0.1779], ["N", 0.3333, 0.6667, 0.1779], ["N", 0.3333, 0.1667, 0.1779], ["N", 0.5, 0.5, 0.1779], ["N", 0.6667, 0.8333, 0.1779], ["N", 0.5, 0.0, 0.1779], ["N", 0.6667, 0.3333, 0.1779], ["N", 0.8333, 0.6667, 0.1779], ["N", 0.8333, 0.1667, 0.1779], ["Ga", 0.0, 0.5, 0.2192], ["Ga", 0.1667, 0.8333, 0.2192], ["Ga", 0.0, 0.0, 0.2192], ["Ga", 0.1667, 0.3333, 0.2192], ["Ga", 0.3333, 0.6667, 0.2192], ["Ga", 0.3333, 0.1667, 0.2192], ["Ga", 0.5, 0.5, 0.2192], ["Ga", 0.6667, 0.8333, 0.2192], ["Ga", 0.5, 0.0, 0.2192], ["Ga", 0.6667, 0.3333, 0.2192], ["Ga", 0.8333, 0.6667, 0.2192], ["Ga", 0.8333, 0.1667, 0.2192], ["N", 0.1667, 0.6667, 0.2327], ["N", 0.3333, 1.0, 0.2327], ["N", 0.1667, 0.1667, 0.2327], ["N", 0.3333, 0.5, 0.2327], ["N", 0.5, 0.8333, 0.2327], ["N", 0.5, 0.3333, 0.2327], ["N", 0.6667, 0.6667, 0.2327], ["N", 0.8333, 1.0, 0.2327], ["N", 0.6667, 0.1667, 0.2327], ["N", 0.8333, 0.5, 0.2327], ["N", 0.0, 0.8333, 0.2327], ["N", 1.0, 0.3333, 0.2327], ["H", 0.3333, 1.0, 0.2542], ["H", 0.1667, 0.1667, 0.2542], ["H", 0.3333, 0.5, 0.2542], ["H", 0.5, 0.8333, 0.2542], ["H", 0.6667, 0.6667, 0.2542], ["H", 0.6667, 0.1667, 0.2542], ["H", 0.8333, 0.5, 0.2542], ["H", 0.0, 0.8333, 0.2542], ["H", 1.0, 0.3333, 0.2542], ["O", 0.071, 0.3723, 0.9081], ["O", 0.9817, 0.1326, 0.7755], ["Mg", 0.2006, 0.6519, 0.6498], ["O", 0.3682, 0.0038, 0.6852], ["O", 0.3221, 0.9897, 0.7552], ["O", 0.8543, 0.8758, 0.6808], ["Ga", 0.783, 0.6821, 0.6935], ["Ga", 0.3685, 0.6506, 0.7067], ["Ga", 0.7639, 0.2693, 0.7892], ["O", 0.7163, 0.6766, 0.9175], ["O", 0.184, 0.547, 0.8296], ["O", 0.0351, 0.6789, 0.8231], ["O", 0.4042, 0.8093, 0.7275], ["Ga", 0.4062, 0.6815, 0.7873], ["Mg", 0.8625, 0.6931, 0.8891], ["O", 0.417, 0.6137, 0.9104], ["Mg", 0.8486, 0.5191, 0.6486], ["Ga", 0.981, 0.4685, 0.896], ["O", 0.6583, 0.3393, 0.9621], ["Ga", 0.0153, 0.1226, 0.8142], ["O", 0.3922, 0.1336, 0.8058], ["N", 0.1523, 0.2499, 0.8404], ["Ga", 0.9449, 0.7123, 0.7516], ["O", 0.4776, 0.7799, 0.6795], ["O", 0.1634, 0.8302, 0.9643], ["Ga", 0.2606, 0.8052, 0.7478], ["O", 0.0875, 0.7092, 0.7317], ["O", 0.0177, 0.8078, 0.9159], ["Mg", 0.1495, 0.3496, 0.6978], ["O", 0.4354, 0.5078, 0.8507], ["Mg", 0.2026, 0.047, 0.7777], ["O", 0.711, 0.3589, 0.8173], ["O", 0.4734, 0.4859, 0.63], ["Mg", 0.0045, 0.6675, 0.9443], ["Mg", 0.597, 0.6584, 0.8312], ["O", 0.5592, 0.4932, 0.7693], ["Ga", 0.9995, 0.1692, 0.6429], ["O", 0.5652, 0.0836, 0.7268], ["Ga", 0.3326, 0.3864, 0.7574], ["N", 0.8277, 0.1668, 0.953], ["Mg", 0.3326, 0.845, 0.9453], ["O", 0.7052, 0.5018, 0.8733], ["Ga", 0.8268, 0.8077, 0.9449], ["O", 0.0163, 0.5239, 0.6333], ["Ga", 0.8078, 0.9236, 0.8638], ["O", 0.1642, 0.6605, 0.9246], ["Mg", 0.6144, 0.9608, 0.7493], ["N", 0.3238, 0.1563, 0.6317], ["O", 0.9526, 0.3554, 0.788], ["Mg", 0.6987, 0.29, 0.7247], ["Ga", 0.7602, 0.1772, 0.8752], ["O", 0.9894, 0.1781, 0.681], ["O", 0.3107, 0.214, 0.7516], ["O", 0.5323, 0.914, 0.9115], ["O", 0.9839, 0.0036, 0.6288], ["O", 0.3592, 0.6552, 0.6311], ["Ga", 0.2704, 0.4393, 0.8307], ["O", 0.0238, 0.6328, 0.8762], ["Mg", 0.8427, 0.508, 0.844], ["Ga", 0.5793, 0.3241, 0.8874], ["Ga", 0.5008, 0.9547, 0.6951], ["O", 0.7048, 0.3274, 0.6336], ["Ga", 0.1697, 0.7912, 0.8985], ["O", 0.1697, 0.3546, 0.9595], ["O", 0.101, 0.0102, 0.8155], ["N", 0.6708, 0.8314, 0.9588], ["Ga", 0.6536, 0.9841, 0.9435], ["O", 0.4379, 0.1707, 0.8655], ["Mg", 0.3288, 0.3036, 0.9372], ["Ga", 0.3395, 0.0116, 0.6469], ["Ga", 0.4624, 0.7696, 0.884], ["O", 0.4943, 0.5045, 0.9615], ["Ga", 0.7016, 0.4889, 0.7891], ["Ga", 0.3285, 0.3156, 0.644], ["Mg", 0.0621, 0.5606, 0.7947], ["O", 0.2136, 0.8332, 0.6331], ["O", 0.8636, 0.0892, 0.884], ["O", 0.7896, 0.7179, 0.7334], ["Ga", 0.6381, 0.966, 0.8182], ["O", 0.3006, 0.153, 0.9613], ["O", 0.331, 0.4864, 0.7907], ["Ga", 0.6061, 0.6447, 0.7474], ["Mg", 0.9532, 0.806, 0.8203], ["Ga", 0.9936, 0.2898, 0.755], ["Ga", 0.178, 0.6918, 0.846], ["Ga", 0.0174, 0.2191, 0.9369], ["Mg", 0.6572, 0.4982, 0.9416], ["Ga", 0.4879, 0.1194, 0.7743], ["O", 0.8714, 0.5767, 0.689], ["N", 0.6042, 0.6094, 0.6794], ["O", 0.5726, 0.7726, 0.7647], ["O", 0.6855, 0.0673, 0.6779], ["Mg", 0.2256, 0.5284, 0.9322], ["O", 0.5107, 0.9909, 0.9631], ["Mg", 0.1544, 0.995, 0.9379], ["O", 0.9781, 0.9724, 0.9595], ["O", 0.1635, 0.315, 0.6297], ["O", 0.1663, 0.3642, 0.7392], ["N", 0.6281, 0.0717, 0.7882], ["Mg", 0.0087, 0.5354, 0.7095], ["O", 0.8455, 0.6816, 0.6307], ["O", 0.4327, 0.5404, 0.7271], ["Ga", 0.7468, 0.2811, 0.9373], ["O", 0.4969, 0.388, 0.9124], ["O", 0.1335, 0.1716, 0.9167], ["Mg", 0.5461, 0.559, 0.8874], ["O", 0.1877, 0.5528, 0.691], ["O", 0.6712, 0.8147, 0.63], ["O", 0.8409, 0.1617, 0.6278], ["N", 0.6412, 0.1999, 0.9028], ["Mg", 0.5467, 0.1771, 0.8314], ["O", 0.8805, 0.3601, 0.8651], ["O", 0.8779, 0.4678, 0.9274], ["O", 0.623, 0.7744, 0.8692], ["O", 0.7516, 0.6372, 0.8153], ["Mg", 0.3934, 0.1337, 0.7197], ["O", 0.3024, 0.9664, 0.9151], ["Mg", 0.9012, 0.958, 0.7538], ["Ga", 0.8212, 0.0261, 0.6926], ["O", 0.3542, 0.6747, 0.9619], ["O", 0.9045, 0.8338, 0.8605], ["Ga", 0.4957, 0.4366, 0.6949], ["O", 0.7869, 0.9969, 0.7297], ["N", 0.3227, 0.8163, 0.8713], ["O", 0.3126, 0.3441, 0.6819], ["O", 0.0119, 0.8817, 0.7676], ["O", 0.8808, 0.5573, 0.773], ["Mg", 0.2719, 0.1455, 0.8368], ["Ga", 0.8406, 0.8365, 0.6427], ["Ga", 0.5178, 0.6684, 0.6505], ["O", 0.2531, 0.6987, 0.7784], ["O", 0.5486, 0.3183, 0.7077], ["O", 0.6442, 0.2988, 0.7648], ["O", 0.8197, 0.9941, 0.8263], ["Ga", 0.6848, 0.1557, 0.6443], ["O", 0.9039, 0.3438, 0.7273], ["O", 0.5106, 0.0248, 0.6306], ["Mg", 0.0754, 0.2278, 0.8805], ["Ga", 0.5103, 0.6683, 0.9453], ["Ga", 0.456, 0.029, 0.8909], ["O", 0.5128, 0.7757, 0.8186], ["O", 0.6189, 0.0626, 0.85], ["O", 0.8346, 0.658, 0.9639]]}, "structure_after_r2scan": {"lattice_angstrom": [[9.567, 5.524, 0.0], [-9.567, 5.524, 0.0], [0.0, 0.0, 47.4]], "sites_fractional": [["Ga", 0.0035, 0.5018, 0.5947], ["Ga", 0.1724, 0.8308, 0.5943], ["Ga", 0.0047, 0.0012, 0.5896], ["Ga", 0.1684, 0.3342, 0.59], ["Ga", 0.3378, 0.6635, 0.5926], ["Ga", 0.3338, 0.1637, 0.5926], ["Ga", 0.4994, 0.4967, 0.5916], ["Ga", 0.6661, 0.8315, 0.5907], ["Ga", 0.4993, 0.9992, 0.5913], ["Ga", 0.6694, 0.3314, 0.5939], ["Ga", 0.8353, 0.6672, 0.5914], ["Ga", 0.8351, 0.1656, 0.5886], ["N", 0.1704, 0.6651, 0.5793], ["N", 0.3332, 0.9975, 0.5782], ["N", 0.1688, 0.1674, 0.5773], ["N", 0.3345, 0.4983, 0.5773], ["N", 0.5012, 0.8335, 0.5785], ["N", 0.5043, 0.3317, 0.5791], ["N", 0.6668, 0.6643, 0.5781], ["N", 0.8339, 0.997, 0.5772], ["N", 0.6674, 0.1662, 0.5782], ["N", 0.835, 0.4992, 0.5796], ["N", 0.0059, 0.8331, 0.5791], ["N", 0.0016, 0.3361, 0.5784], ["Ga", 0.1672, 0.6666, 0.5382], ["Ga", 0.3326, 0.9994, 0.5375], ["Ga", 0.1676, 0.1671, 0.5367], ["Ga", 0.3337, 0.5003, 0.5368], ["Ga", 0.4997, 0.8333, 0.5373], ["Ga", 0.5009, 0.333, 0.5379], ["Ga", 0.6665, 0.6658, 0.5371], ["Ga", 0.8331, 0.9991, 0.5365], ["Ga", 0.6659, 0.167, 0.5371], ["Ga", 0.8336, 0.4993, 0.5381], ["Ga", 0.0016, 0.833, 0.5375], ["Ga", 0.001, 0.3352, 0.5372], ["N", 0.0, 0.5, 0.5236], ["N", 0.1667, 0.8333, 0.5236], ["N", 0.0, 0.0, 0.5236], ["N", 0.1667, 0.3333, 0.5236], ["N", 0.3333, 0.6667, 0.5236], ["N", 0.3333, 0.1667, 0.5236], ["N", 0.5, 0.5, 0.5236], ["N", 0.6667, 0.8333, 0.5236], ["N", 0.5, 0.0, 0.5236], ["N", 0.6667, 0.3333, 0.5236], ["N", 0.8333, 0.6667, 0.5236], ["N", 0.8333, 0.1667, 0.5236], ["Ga", 0.0, 0.5, 0.4824], ["Ga", 0.1667, 0.8333, 0.4824], ["Ga", 0.0, 0.0, 0.4824], ["Ga", 0.1667, 0.3333, 0.4824], ["Ga", 0.3333, 0.6667, 0.4824], ["Ga", 0.3333, 0.1667, 0.4824], ["Ga", 0.5, 0.5, 0.4824], ["Ga", 0.6667, 0.8333, 0.4824], ["Ga", 0.5, 0.0, 0.4824], ["Ga", 0.6667, 0.3333, 0.4824], ["Ga", 0.8333, 0.6667, 0.4824], ["Ga", 0.8333, 0.1667, 0.4824], ["N", 0.1667, 0.6667, 0.4688], ["N", 0.3333, 1.0, 0.4688], ["N", 0.1667, 0.1667, 0.4688], ["N", 0.3333, 0.5, 0.4688], ["N", 0.5, 0.8333, 0.4688], ["N", 0.5, 0.3333, 0.4688], ["N", 0.6667, 0.6667, 0.4688], ["N", 0.8333, 1.0, 0.4688], ["N", 0.6667, 0.1667, 0.4688], ["N", 0.8333, 0.5, 0.4688], ["N", 0.0, 0.8333, 0.4688], ["N", 1.0, 0.3333, 0.4688], ["Ga", 0.1667, 0.6667, 0.4276], ["Ga", 0.3333, 1.0, 0.4276], ["Ga", 0.1667, 0.1667, 0.4276], ["Ga", 0.3333, 0.5, 0.4276], ["Ga", 0.5, 0.8333, 0.4276], ["Ga", 0.5, 0.3333, 0.4276], ["Ga", 0.6667, 0.6667, 0.4276], ["Ga", 0.8333, 1.0, 0.4276], ["Ga", 0.6667, 0.1667, 0.4276], ["Ga", 0.8333, 0.5, 0.4276], ["Ga", 0.0, 0.8333, 0.4276], ["Ga", 1.0, 0.3333, 0.4276], ["N", 0.0, 0.5, 0.4141], ["N", 0.1667, 0.8333, 0.4141], ["N", 0.0, 0.0, 0.4141], ["N", 0.1667, 0.3333, 0.4141], ["N", 0.3333, 0.6667, 0.4141], ["N", 0.3333, 0.1667, 0.4141], ["N", 0.5, 0.5, 0.4141], ["N", 0.6667, 0.8333, 0.4141], ["N", 0.5, 0.0, 0.4141], ["N", 0.6667, 0.3333, 0.4141], ["N", 0.8333, 0.6667, 0.4141], ["N", 0.8333, 0.1667, 0.4141], ["Ga", 0.0, 0.5, 0.3728], ["Ga", 0.1667, 0.8333, 0.3728], ["Ga", 0.0, 0.0, 0.3728], ["Ga", 0.1667, 0.3333, 0.3728], ["Ga", 0.3333, 0.6667, 0.3728], ["Ga", 0.3333, 0.1667, 0.3728], ["Ga", 0.5, 0.5, 0.3728], ["Ga", 0.6667, 0.8333, 0.3728], ["Ga", 0.5, 0.0, 0.3728], ["Ga", 0.6667, 0.3333, 0.3728], ["Ga", 0.8333, 0.6667, 0.3728], ["Ga", 0.8333, 0.1667, 0.3728], ["N", 0.1667, 0.6667, 0.3593], ["N", 0.3333, 1.0, 0.3593], ["N", 0.1667, 0.1667, 0.3593], ["N", 0.3333, 0.5, 0.3593], ["N", 0.5, 0.8333, 0.3593], ["N", 0.5, 0.3333, 0.3593], ["N", 0.6667, 0.6667, 0.3593], ["N", 0.8333, 1.0, 0.3593], ["N", 0.6667, 0.1667, 0.3593], ["N", 0.8333, 0.5, 0.3593], ["N", 0.0, 0.8333, 0.3593], ["N", 1.0, 0.3333, 0.3593], ["H", 0.3333, 1.0, 0.3377], ["H", 0.1667, 0.1667, 0.3377], ["H", 0.3333, 0.5, 0.3377], ["H", 0.5, 0.8333, 0.3377], ["H", 0.6667, 0.6667, 0.3377], ["H", 0.6667, 0.1667, 0.3377], ["H", 0.8333, 0.5, 0.3377], ["H", 0.0, 0.8333, 0.3377], ["H", 1.0, 0.3333, 0.3377], ["Ga", 0.9989, 0.5, 0.0082], ["Ga", 0.1658, 0.8388, 0.0015], ["Ga", 0.9962, 0.9985, 0.9985], ["Ga", 0.168, 0.336, 0.9985], ["Ga", 0.3359, 0.6684, 0.0005], ["Ga", 0.3287, 0.1653, 0.998], ["Ga", 0.4973, 0.5004, 0.0005], ["Ga", 0.6652, 0.8355, 0.9993], ["Ga", 0.4997, 0.0018, 0.0011], ["Ga", 0.6603, 0.3312, 0.0001], ["Ga", 0.8325, 0.6685, 0.0022], ["Ga", 0.8292, 0.1667, 0.9959], ["N", 0.1675, 0.6678, 0.014], ["N", 0.3344, 0.0037, 0.0141], ["N", 0.1608, 0.167, 0.0127], ["N", 0.3305, 0.4998, 0.0138], ["N", 0.4999, 0.834, 0.0144], ["N", 0.4956, 0.3331, 0.0134], ["N", 0.6644, 0.668, 0.0139], ["N", 0.8316, 0.0041, 0.0123], ["N", 0.6692, 0.1696, 0.0131], ["N", 0.8305, 0.4989, 0.0143], ["N", 0.9978, 0.8357, 0.0147], ["N", 0.9968, 0.3304, 0.0122], ["Ga", 0.1692, 0.669, 0.0557], ["Ga", 0.3343, 0.0017, 0.0548], ["Ga", 0.1659, 0.1662, 0.0538], ["Ga", 0.3329, 0.4995, 0.0547], ["Ga", 0.5008, 0.8337, 0.0549], ["Ga", 0.4984, 0.3327, 0.0544], ["Ga", 0.6656, 0.6672, 0.0548], ["Ga", 0.8333, 0.0006, 0.0537], ["Ga", 0.6677, 0.1669, 0.0543], ["Ga", 0.8308, 0.4996, 0.0559], ["Ga", 1.0, 0.8347, 0.0552], ["Ga", 0.9994, 0.3295, 0.0548], ["N", 0.0, 0.5, 0.0683], ["N", 0.1667, 0.8333, 0.0683], ["N", 0.0, 0.0, 0.0683], ["N", 0.1667, 0.3333, 0.0683], ["N", 0.3333, 0.6667, 0.0683], ["N", 0.3333, 0.1667, 0.0683], ["N", 0.5, 0.5, 0.0683], ["N", 0.6667, 0.8333, 0.0683], ["N", 0.5, 0.0, 0.0683], ["N", 0.6667, 0.3333, 0.0683], ["N", 0.8333, 0.6667, 0.0683], ["N", 0.8333, 0.1667, 0.0683], ["Ga", 0.0, 0.5, 0.1096], ["Ga", 0.1667, 0.8333, 0.1096], ["Ga", 0.0, 0.0, 0.1096], ["Ga", 0.1667, 0.3333, 0.1096], ["Ga", 0.3333, 0.6667, 0.1096], ["Ga", 0.3333, 0.1667, 0.1096], ["Ga", 0.5, 0.5, 0.1096], ["Ga", 0.6667, 0.8333, 0.1096], ["Ga", 0.5, 0.0, 0.1096], ["Ga", 0.6667, 0.3333, 0.1096], ["Ga", 0.8333, 0.6667, 0.1096], ["Ga", 0.8333, 0.1667, 0.1096], ["N", 0.1667, 0.6667, 0.1231], ["N", 0.3333, 1.0, 0.1231], ["N", 0.1667, 0.1667, 0.1231], ["N", 0.3333, 0.5, 0.1231], ["N", 0.5, 0.8333, 0.1231], ["N", 0.5, 0.3333, 0.1231], ["N", 0.6667, 0.6667, 0.1231], ["N", 0.8333, 1.0, 0.1231], ["N", 0.6667, 0.1667, 0.1231], ["N", 0.8333, 0.5, 0.1231], ["N", 0.0, 0.8333, 0.1231], ["N", 1.0, 0.3333, 0.1231], ["Ga", 0.1667, 0.6667, 0.1644], ["Ga", 0.3333, 1.0, 0.1644], ["Ga", 0.1667, 0.1667, 0.1644], ["Ga", 0.3333, 0.5, 0.1644], ["Ga", 0.5, 0.8333, 0.1644], ["Ga", 0.5, 0.3333, 0.1644], ["Ga", 0.6667, 0.6667, 0.1644], ["Ga", 0.8333, 1.0, 0.1644], ["Ga", 0.6667, 0.1667, 0.1644], ["Ga", 0.8333, 0.5, 0.1644], ["Ga", 0.0, 0.8333, 0.1644], ["Ga", 1.0, 0.3333, 0.1644], ["N", 0.0, 0.5, 0.1779], ["N", 0.1667, 0.8333, 0.1779], ["N", 0.0, 0.0, 0.1779], ["N", 0.1667, 0.3333, 0.1779], ["N", 0.3333, 0.6667, 0.1779], ["N", 0.3333, 0.1667, 0.1779], ["N", 0.5, 0.5, 0.1779], ["N", 0.6667, 0.8333, 0.1779], ["N", 0.5, 0.0, 0.1779], ["N", 0.6667, 0.3333, 0.1779], ["N", 0.8333, 0.6667, 0.1779], ["N", 0.8333, 0.1667, 0.1779], ["Ga", 0.0, 0.5, 0.2192], ["Ga", 0.1667, 0.8333, 0.2192], ["Ga", 0.0, 0.0, 0.2192], ["Ga", 0.1667, 0.3333, 0.2192], ["Ga", 0.3333, 0.6667, 0.2192], ["Ga", 0.3333, 0.1667, 0.2192], ["Ga", 0.5, 0.5, 0.2192], ["Ga", 0.6667, 0.8333, 0.2192], ["Ga", 0.5, 0.0, 0.2192], ["Ga", 0.6667, 0.3333, 0.2192], ["Ga", 0.8333, 0.6667, 0.2192], ["Ga", 0.8333, 0.1667, 0.2192], ["N", 0.1667, 0.6667, 0.2327], ["N", 0.3333, 1.0, 0.2327], ["N", 0.1667, 0.1667, 0.2327], ["N", 0.3333, 0.5, 0.2327], ["N", 0.5, 0.8333, 0.2327], ["N", 0.5, 0.3333, 0.2327], ["N", 0.6667, 0.6667, 0.2327], ["N", 0.8333, 1.0, 0.2327], ["N", 0.6667, 0.1667, 0.2327], ["N", 0.8333, 0.5, 0.2327], ["N", 0.0, 0.8333, 0.2327], ["N", 1.0, 0.3333, 0.2327], ["H", 0.3333, 1.0, 0.2542], ["H", 0.1667, 0.1667, 0.2542], ["H", 0.3333, 0.5, 0.2542], ["H", 0.5, 0.8333, 0.2542], ["H", 0.6667, 0.6667, 0.2542], ["H", 0.6667, 0.1667, 0.2542], ["H", 0.8333, 0.5, 0.2542], ["H", 0.0, 0.8333, 0.2542], ["H", 1.0, 0.3333, 0.2542], ["O", 0.0657, 0.3761, 0.9078], ["O", 0.976, 0.133, 0.7755], ["Mg", 0.1964, 0.6539, 0.65], ["O", 0.3626, 0.0046, 0.685], ["O", 0.313, 0.9902, 0.7554], ["O", 0.8483, 0.8759, 0.6811], ["Ga", 0.7754, 0.6829, 0.6941], ["Ga", 0.3609, 0.6524, 0.7067], ["Ga", 0.7555, 0.2704, 0.789], ["O", 0.7117, 0.6786, 0.9172], ["O", 0.178, 0.5503, 0.8298], ["O", 0.0278, 0.6812, 0.8226], ["O", 0.3952, 0.8102, 0.7275], ["Ga", 0.3982, 0.683, 0.7876], ["Mg", 0.8578, 0.6969, 0.8885], ["O", 0.4123, 0.616, 0.91], ["Mg", 0.8447, 0.5202, 0.6489], ["Ga", 0.9744, 0.4711, 0.8953], ["O", 0.6546, 0.3413, 0.9619], ["Ga", 0.0091, 0.1257, 0.8143], ["O", 0.3849, 0.1361, 0.8059], ["N", 0.146, 0.2538, 0.8403], ["Ga", 0.9347, 0.7113, 0.7523], ["O", 0.4702, 0.7806, 0.6794], ["O", 0.1614, 0.8325, 0.9639], ["Ga", 0.2523, 0.8061, 0.7481], ["O", 0.0786, 0.7115, 0.7322], ["O", 0.0112, 0.8106, 0.9159], ["Mg", 0.1421, 0.3513, 0.698], ["O", 0.4299, 0.5107, 0.8506], ["Mg", 0.1939, 0.0481, 0.7779], ["O", 0.7025, 0.3591, 0.8173], ["O", 0.4684, 0.4864, 0.6299], ["Mg", 0.0007, 0.67, 0.9439], ["Mg", 0.5909, 0.6607, 0.8309], ["O", 0.5496, 0.4934, 0.7691], ["Ga", 0.9955, 0.1674, 0.6432], ["O", 0.5573, 0.0845, 0.7269], ["Ga", 0.325, 0.3874, 0.7577], ["N", 0.8239, 0.1695, 0.9527], ["Mg", 0.3309, 0.8482, 0.9444], ["O", 0.6996, 0.5046, 0.873], ["Ga", 0.8246, 0.8097, 0.9444], ["O", 0.0129, 0.5266, 0.6331], ["Ga", 0.8018, 0.9264, 0.8635], ["O", 0.1608, 0.6642, 0.9241], ["Mg", 0.606, 0.9621, 0.7496], ["N", 0.3218, 0.1582, 0.6317], ["O", 0.9445, 0.3552, 0.7881], ["Mg", 0.6902, 0.2904, 0.7247], ["Ga", 0.7551, 0.1804, 0.875], ["O", 0.984, 0.178, 0.6813], ["O", 0.302, 0.2147, 0.7517], ["O", 0.5246, 0.9138, 0.9118], ["O", 0.9791, 0.002, 0.6289], ["O", 0.3537, 0.6554, 0.631], ["Ga", 0.2642, 0.4426, 0.8308], ["O", 0.0187, 0.637, 0.876], ["Mg", 0.8344, 0.5119, 0.8431], ["Ga", 0.5753, 0.3268, 0.8871], ["Ga", 0.4946, 0.9557, 0.6954], ["O", 0.7037, 0.3282, 0.6334], ["Ga", 0.1649, 0.7943, 0.8981], ["O", 0.1656, 0.3585, 0.9593], ["O", 0.0953, 0.0144, 0.8157], ["N", 0.6683, 0.8336, 0.9583], ["Ga", 0.6498, 0.9859, 0.9431], ["O", 0.4327, 0.174, 0.8654], ["Mg", 0.3249, 0.3063, 0.9367], ["Ga", 0.3365, 0.0128, 0.6469], ["Ga", 0.456, 0.7719, 0.8836], ["O", 0.4922, 0.5076, 0.9612], ["Ga", 0.6913, 0.487, 0.7887], ["Ga", 0.3248, 0.3166, 0.6443], ["Mg", 0.0543, 0.5609, 0.7945], ["O", 0.2114, 0.8347, 0.6328], ["O", 0.858, 0.0918, 0.8841], ["O", 0.781, 0.719, 0.734], ["Ga", 0.6309, 0.9681, 0.8183], ["O", 0.2971, 0.1568, 0.961], ["O", 0.3229, 0.488, 0.7909], ["Ga", 0.5968, 0.6456, 0.7475], ["Mg", 0.9468, 0.809, 0.8189], ["Ga", 0.9859, 0.2899, 0.7551], ["Ga", 0.1712, 0.6956, 0.8455], ["Ga", 0.0135, 0.2242, 0.9365], ["Mg", 0.6539, 0.5001, 0.9411], ["Ga", 0.4789, 0.1199, 0.7743], ["O", 0.8653, 0.5789, 0.6893], ["N", 0.598, 0.6093, 0.6792], ["O", 0.5635, 0.7737, 0.7647], ["O", 0.6799, 0.0678, 0.6782], ["Mg", 0.2216, 0.532, 0.9317], ["O", 0.508, 0.9932, 0.963], ["Mg", 0.1509, 0.9984, 0.9376], ["O", 0.9753, 0.9738, 0.9594], ["O", 0.1586, 0.3127, 0.6295], ["O", 0.159, 0.3661, 0.7394], ["N", 0.6193, 0.0726, 0.7884], ["Mg", 0.0016, 0.5373, 0.7101], ["O", 0.8417, 0.6817, 0.6307], ["O", 0.4248, 0.5414, 0.7268], ["Ga", 0.7419, 0.2829, 0.9368], ["O", 0.4931, 0.3906, 0.9122], ["O", 0.1291, 0.1752, 0.9166], ["Mg", 0.5415, 0.5616, 0.887], ["O", 0.1799, 0.5542, 0.6912], ["O", 0.6667, 0.8137, 0.63], ["O", 0.8371, 0.1605, 0.628], ["N", 0.6355, 0.2017, 0.9027], ["Mg", 0.5394, 0.1776, 0.8312], ["O", 0.8736, 0.3629, 0.8646], ["O", 0.873, 0.4702, 0.9269], ["O", 0.6172, 0.7774, 0.8691], ["O", 0.7437, 0.6371, 0.8148], ["Mg", 0.3859, 0.1343, 0.7196], ["O", 0.2974, 0.9696, 0.9147], ["Mg", 0.8885, 0.9549, 0.755], ["Ga", 0.8154, 0.0265, 0.6931], ["O", 0.3514, 0.677, 0.9616], ["O", 0.8972, 0.8355, 0.8596], ["Ga", 0.4869, 0.439, 0.6958], ["O", 0.7784, 0.9966, 0.7301], ["N", 0.3175, 0.8206, 0.8707], ["O", 0.3052, 0.3465, 0.6818], ["O", 0.9991, 0.8782, 0.7696], ["O", 0.8707, 0.5543, 0.7729], ["Mg", 0.2669, 0.151, 0.8367], ["Ga", 0.8354, 0.8354, 0.6432], ["Ga", 0.5123, 0.6696, 0.6507], ["O", 0.2455, 0.7002, 0.7786], ["O", 0.5403, 0.3194, 0.7077], ["O", 0.635, 0.2994, 0.7647], ["O", 0.8132, 0.9983, 0.8262], ["Ga", 0.6817, 0.1563, 0.6446], ["O", 0.8959, 0.3438, 0.7274], ["O", 0.5079, 0.0271, 0.6304], ["Mg", 0.0698, 0.2308, 0.8803], ["Ga", 0.5075, 0.6707, 0.9447], ["Ga", 0.4508, 0.0311, 0.8903], ["O", 0.5058, 0.7779, 0.8187], ["O", 0.6115, 0.0641, 0.8505], ["O", 0.8311, 0.6596, 0.9636]]}, "definitions": "The barrier for holes is the channel's valence edge less the insulator's, and that for electrons is the insulator's conduction edge less the channel's. By our own rule, the glass's valence edge passes over one filled level for every 20 anions, which in oxides usually puts it 0.2 to 0.7 eV under the highest, and with nitrogen can put it further. Its conduction edge passes over up to as many empty levels that are spread over fewer than ten atoms.", "run_times": ["r²SCAN and HSE06 on the channel's crystal (4 atoms): 11 s on 16 vCPUs (Intel Xeon).", "melt, quench and vibrations of the glass with PET-MAD, 6 runs (130 atoms): 2,520 to 3,074 s each on 4 vCPUs (AMD EPYC).", "r²SCAN relaxation of the glass in the DFT code, 6 runs (130 atoms): 175 to 736 s each on 16 vCPUs (Intel Xeon).", "levels of the glass in the DFT code, once with HSE06 and twice with dielectric-dependent PBE0, 6 runs (130 atoms): 606 to 897 s each on 16 vCPUs (Intel Xeon).", "melt and quench of the insulator on the channel with PET-MAD, 10 runs (311 atoms): 611 to 3,548 s each on 16 vCPUs (AMD EPYC, Intel Xeon).", "r²SCAN relaxation of the stack in the DFT code, 10 runs (401 atoms): 311 to 645 s each on 16 vCPUs (AMD EPYC, Intel Xeon)."]}